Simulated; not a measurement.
{"film": "amorphous Ga–Zn oxide (Ga:Zn = 1:1)", "defect": "an oxygen vacancy", "method": "Plane-wave PAW DFT in VASP 6.6.1, with the potentials In_d, Ga_d_GW, Zn, O and H, at 450 eV, in a periodic amorphous cell of about 72 metal atoms, made self-consistent at the one k-point (¼, ¼, ¼). Each run begins with a rough one in PBEsol, which in a charged cell gives a BRMIX warning, as it starts from neutral atoms. Every run is a single point at a structure that r²SCAN relaxed in our DFT code, in a cell that a learned potential had quenched. A defect's structure is a minimum from a search about one site. It needn't be the lowest there, nor its charge the stable one. The cell has one defect for about 100 O, and a uniform background cancels any charge. Its O are matched to the perfect film's by the least movement, which also names any vacant site, and a distance from the defect is from the nearest of that site and its H. r²SCAN and LAK are meta-GGAs, and HSE06 is a screened hybrid. A quadrupole coupling, as NMR sees it, is C_Q = eQV_zz/h, where V_zz is the largest principal value in size of the electric field gradient at the nucleus, with the atoms at rest and no spin. η is that tensor's asymmetry, from 0 to 1, and near 1 the sign of C_Q means little. Q is 2.85783 for ²H, −25.58 for ¹⁷O, 772 for ¹¹⁵In, 107 for ⁷¹Ga and 122 for ⁶⁷Zn, in mb (Pyykkö, Mol. Phys. 116, 1328, 2018), the last good to 8%. The cores are frozen, so their polarisation is left out. The atoms described are any H, any hydroxyl's O, the nearest metal to any H on metal and, where electrons are trapped, the nearby metal or pair of metals whose spheres gain most s electrons in r²SCAN. Beside an H, those must also match the metals that hold the electrons in our DFT code. If that leaves no O or no metal, the most changed one is added, which is that within 4 Å whose 1s level the defect moves most, up or down. In, Ga and Zn count as bonded to O within 2.65, 2.35 and 2.5 Å, and to H within 2.45, 2.2 and 2.25, and H to O within 1.3.", "film's_making": "The film is modelled by 8 cubic, periodic and stoichiometric cells of 162 atoms, with no surface and no hydrogen of their own. A learned potential cooled each from a melt, at 10 K/ps from 1,900 to 700 K, at no pressure. r²SCAN relaxed the cells to zero pressure, though a cube keeps a shear stress of about 1 GPa, and aged them: it put a vacancy (neutral, and +2) or a proton at each O, or a hydride beside each metal atom, relaxed, undid that and relaxed again, and kept any form that was over 0.04 eV lower with no O–O or metal–metal bond. A wider search can still find lower ones. A sputtered or ALD film isn't made so, and its structure may differ.", "known_errors": "Against PySCF's r²SCAN with all electrons in 11 small molecules, the gradients at In, Ga and Zn were on average 10 to 12% too small with the usual potentials, and 2 to 4% with semicore ones, which free the next s and p shells. With either they were about 4% too small at O, and 3% too large at H. In four cells of amorphous InGaZnO₄, semicore potentials raised In's by 10%, Ga's by 9% and Zn's by 4%. No value here is corrected for that. In five defects' cells with the usual potentials, a cutoff of 600 eV or four k-points moved an element's in r²SCAN by under 1% on average. No larger cell was tried, and no second code has repeated a film.", "lab_check": "Against seven measured couplings of Zn, Ga and O in crystalline oxides and hydroxides, r²SCAN's median miss was 20%, which misses our bar of 15%, LAK's 20% and HSE06's 18%. r²SCAN's were 20 to 26% too small at three Ga, 43% at the one Zn, and up to 17% too large at three O. With semicore potentials, which we tried afterwards, its median miss was 18%. We found none at In or H, or in a film.", "series": "Quadrupole couplings: oxygen vacancies in amorphous Ga–Zn oxide (Ga:Zn = 1:1)", "cell": {"name": "cell 6, site 89, from a later search", "atoms_with_no_defect": "Ga36 Zn36 O90", "side_Å": 12.66, "film's_density_g/cm³": 5.17}, "charge": "+2", "metals_about_the_vacant_site_in_the_perfect_film": "Ga2Zn", "atoms_within_4_Å_of_the_defect_or_described_below,_by_their_numbers_in_this_cell,_xyz_in_Å": "the vacant site: 0.00 0.00 0.00; O 103: -0.22 0.92 -1.22; Ga 15: 0.28 -0.85 -1.48; O 129: 1.33 -1.35 0.12; Ga 22: 0.06 1.95 0.38; O 124: 1.00 0.84 1.58; Zn 67: 0.33 -0.97 2.04; Ga 3: 2.49 0.12 0.61; O 100: -1.26 -1.84 -1.41; Ga 6: -2.37 -1.35 -0.05; O 114: -1.45 -1.71 1.62; O 128: -2.81 0.48 -0.01; O 96: 2.80 1.00 -0.92; O 147: -1.28 2.38 1.57; Ga 29: 0.36 2.34 -2.39; O 113: 1.22 -0.93 -3.05; O 83: 0.50 3.34 -0.75; Ga 13: -2.93 1.45 1.55; Ga 34: 2.15 -3.09 0.15; Zn 45: -3.39 1.34 -1.63", "nuclei": [{"nucleus": "¹⁷O of atom 129", "is": "the most changed O within 4 Å", "neighbours_(and_how_many_O_each_metal_has)": "Ga at 1.93 Å (4 O), Ga at 1.94 Å (4 O), Ga at 1.97 Å (4 O), Zn at 2.20 Å (4 O)", "from_the_defect_Å": 1.89, "in_the_perfect_film": "Ga at 1.83 Å (4 O), Ga at 1.84 Å (4 O), Zn at 1.95 Å (4 O), Zn at 2.33 Å (5 O)", "moved_from_there_Å": 1.29, "in_the_perfect_film_in_r²SCAN": {"C_Q_MHz": 2.95, "η": 1.0}, "C_Q_MHz": {"r²SCAN": -2.77, "LAK": -2.69, "HSE06": -2.8}, "η": {"r²SCAN": 0.86, "LAK": 0.81, "HSE06": 0.92}}, {"nucleus": "⁶⁷Zn of atom 67", "is": "the most changed metal within 4 Å", "neighbours": "O at 1.89, 1.98, 1.99 and 2.20 Å; nearest metal Ga at 2.82 Å", "from_the_defect_Å": 2.29, "in_the_perfect_film": "O at 1.95, 1.97, 2.03 and 2.11 Å; nearest metal Ga at 2.87 Å", "moved_from_there_Å": 0.23, "in_the_perfect_film_in_r²SCAN": {"C_Q_MHz": 35.1, "η": 0.08}, "C_Q_MHz": {"r²SCAN": 30.0, "LAK": 30.7, "HSE06": 30.6}, "η": {"r²SCAN": 0.45, "LAK": 0.44, "HSE06": 0.47}}], "other_atoms_within_4_Å": {"columns": "the atom (and its neighbours), its distance from the defect in Å, C_Q in MHz in the perfect film in r²SCAN, the same here in r²SCAN, LAK and HSE06, and η here in r²SCAN", "rows": ["O 103 (Ga3, was Ga2Zn) 1.54 5.18 5.27 5.01 5.40 0.06", "Ga 15 (4 O) 1.73 13.1 16.4 16.5 17.2 0.83", "Ga 22 (4 O) 1.98 -17.3 26.5 26.3 27.2 0.77", "O 124 (Ga2Zn2, was Ga2Zn) 2.05 3.66 -2.75 -2.66 -2.81 0.47", "Ga 3 (4 O) 2.57 -15.9 27.5 27.7 28.7 0.96", "O 100 (Ga2Zn) 2.64 4.82 5.70 5.32 5.91 0.27", "Ga 6 (4 O) 2.73 -14.3 -19.8 -19.8 -20.8 0.83", "O 114 (Ga2Zn2) 2.76 2.59 2.22 2.08 2.33 0.85", "O 128 (Ga2Zn) 2.85 5.91 5.80 5.50 5.96 0.27", "O 96 (GaZn2) 3.11 5.12 4.72 4.44 4.87 0.56", "O 147 (Ga3) 3.13 5.98 6.12 5.71 6.33 0.17", "Ga 29 (4 O) 3.36 -18.1 -24.2 -24.3 -25.6 0.85", "O 113 (GaZn3) 3.42 3.02 -3.22 -3.18 -3.32 0.77", "O 83 (Ga2Zn) 3.46 4.58 -3.56 -3.40 -3.66 0.72", "Ga 13 (4 O) 3.62 -14.8 -14.4 -14.5 -15.1 0.34", "Ga 34 (4 O) 3.77 15.6 -20.8 -20.8 -21.7 0.81", "Zn 45 (3 O, was 4 O) 3.99 24.6 47.3 48.2 47.7 0.02"]}, "run_times": ["r²SCAN ground state, with core levels and field gradients, in VASP, 2 runs (161 to 162 atoms): 423 to 529 s each on 16 vCPUs (AMD EPYC, Intel Xeon).", "LAK ground state, with core levels and field gradients, in VASP (161 atoms): 1,353 s on 16 vCPUs (AMD EPYC).", "HSE06 ground state, with core levels and field gradients, in VASP (161 atoms): 2,857 s on 16 vCPUs (AMD EPYC)."]}